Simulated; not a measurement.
{"material": "amorphous Al₅₂Hf₄₈ oxide", "nominal_atomic_percent": {"Al": 18.98, "Hf": 17.52, "O": 63.5}, "how_its_cells_were_made": "The learned potential PET-MAD-S 1.6 cooled 6 melts of about 100 atoms (starting temperature 4000 to 4400 K) at 88 to 97 K/ps, with its pressure corrected to DFT's, to 45% of their starting temperature, and then to 300 K in a few ps. VASP, in r²SCAN+rVV10 without spin, then relaxed each glass's atoms and volume at 0 K. Springs kept the hot anions from pairing. So fast a quench leaves more disorder than a real glass has, and the composition may really crystallise or unmix.", "cell": "Number 2 of 6. One cell's values scatter about the glass's.", "atoms_in_the_cell": {"Al": 20, "Hf": 18, "O": 66}, "structure": {"method": "A learned potential's quench, last relaxed in r²SCAN+rVV10 by our DFT code.", "cubic_cell_side_angstrom": 10.748, "positions_angstrom": {"Al": [[7.41, 5.57, 3.74], [1.37, 2.9, 1.6], [6.09, 1.82, 9.41], [9.99, 6.78, 4.4], [6.37, 0.16, 2.45], [9.59, 8.41, 9.06], [2.52, 4.14, 8.29], [2.56, 6.18, 10.53], [1.86, 7.44, 5.75], [6.56, 3.0, 4.21], [8.34, 8.43, 1.04], [4.56, 2.61, 6.85], [1.78, 9.19, 9.67], [9.33, 3.09, 6.52], [10.64, 5.76, 0.79], [7.91, 4.09, 0.54], [8.55, 0.4, 8.14], [6.55, 7.88, 9.94], [1.3, 4.6, 5.75], [10.02, 9.02, 6.2]], "Hf": [[3.46, 9.35, 3.38], [10.18, 5.04, 8.67], [4.23, 7.35, 8.21], [0.79, 0.61, 4.23], [3.53, 0.69, 0.72], [5.68, 4.88, 9.46], [4.48, 5.26, 5.49], [0.44, 8.7, 1.63], [6.82, 8.4, 4.69], [0.54, 1.63, 9.2], [8.25, 0.67, 4.75], [2.45, 10.65, 6.77], [9.89, 3.38, 3.4], [5.64, 9.99, 7.27], [5.41, 6.62, 1.66], [7.59, 6.39, 7.11], [9.12, 1.03, 1.01], [2.68, 6.13, 2.87]], "O": [[7.17, 6.33, 9.08], [7.14, 10.2, 5.9], [6.66, 4.22, 3.04], [9.33, 4.86, 10.54], [5.04, 6.81, 10.18], [2.29, 9.9, 0.41], [2.16, 2.66, 9.1], [1.14, 4.92, 7.52], [8.77, 3.05, 1.66], [8.9, 7.68, 5.56], [4.99, 9.01, 4.58], [9.55, 6.92, 8.12], [8.17, 8.67, 9.98], [3.73, 9.09, 7.22], [3.86, 7.88, 2.04], [6.49, 1.35, 3.75], [9.37, 9.6, 7.74], [4.3, 0.88, 6.9], [0.36, 1.91, 0.47], [10.64, 7.95, 3.36], [9.59, 1.24, 3.2], [0.5, 4.48, 1.99], [6.57, 8.2, 0.95], [10.66, 3.56, 5.37], [6.82, 0.57, 8.39], [3.56, 5.48, 1.15], [0.2, 8.66, 10.11], [7.03, 7.11, 3.05], [2.69, 10.64, 4.79], [2.46, 7.75, 4.15], [6.67, 5.93, 5.3], [8.64, 4.64, 7.14], [6.38, 8.05, 6.76], [4.77, 0.95, 10.09], [3.24, 6.61, 6.5], [8.81, 1.39, 6.7], [7.2, 0.72, 1.03], [7.47, 9.82, 3.36], [2.56, 4.84, 4.49], [6.55, 5.21, 0.64], [2.62, 7.66, 9.41], [1.0, 2.38, 3.26], [1.44, 6.9, 1.25], [9.57, 7.17, 1.13], [5.28, 3.06, 8.37], [0.58, 6.25, 5.4], [0.96, 5.42, 10.08], [1.45, 10.11, 2.75], [9.16, 5.37, 3.76], [3.53, 5.22, 9.21], [9.34, 0.82, 9.67], [3.23, 3.76, 6.7], [1.56, 10.64, 8.67], [9.93, 10.25, 4.97], [7.03, 3.17, 10.06], [5.45, 5.66, 7.48], [5.52, 8.88, 8.94], [4.61, 5.96, 3.58], [8.27, 2.88, 4.84], [1.04, 8.82, 6.46], [2.98, 2.43, 1.3], [4.64, 10.67, 2.21], [1.0, 1.12, 6.22], [5.39, 3.35, 5.47], [9.46, 9.81, 1.4], [10.21, 3.01, 8.2]]}}, "density": {"method": "The volume that VASP's r²SCAN+rVV10 gave after the learned potential's quench.", "known_error": "It was 4% from the measured density (root mean square) in 45 oxide glasses and dense films.", "g_per_cm3": 6.43}, "thermal_conductivity": {"method": "Calculated by the harmonic theory of Allen and Feldman, in r²SCAN+rVV10 without spin, by our plane-wave PAW DFT code. That relaxed the cell's atoms again at its volume, to 0.003 eV/Å, and found its force constants by perturbation theory, at 500 eV and Γ. They were interpolated to 4×4×4 wavevectors, with the long-ranged forces of the Born charges. A mode's diffusivity sums its couplings to the others by the heat flux, and we gave that sum's delta function a Gaussian's standard deviation of 1.3 meV, which is four spacings of the lower half of the modes. The modes have Bose–Einstein statistics, and the structure is frozen at every temperature. Anharmonicity, the long free paths of sound waves, any electrons' heat and a film's interfaces are left out.", "known_error": "It usually reads low, and it failed its check on films. For about 55 bulk oxide glasses at room temperature, it gave a median 0.8 of the measured value, and 0.65 to 1.1 for eight in ten. About a quarter of those were measured as diffusivities, which we multiplied by our own heat capacities. For 19 oxide and nitride films the median was 0.8 too, but that range was 0.5 to 1.6, and it predicted the changes between one laboratory's films no better than assuming none. In–Zn and In–Ga–Zn oxides read 0.45 to 0.75, and no oxide of Hf or Zr could be checked. Other temperatures are nearly unchecked, and the cold values can be much lower still, as Si₃N₄'s was at 100 K.", "at_300_k_w_per_m_k": 0.852, "along_x_y_and_z_at_300_k_w_per_m_k": [0.83, 0.848, 0.877], "by_temperature_w_per_m_k": {"100 K": 0.37, "150 K": 0.542, "200 K": 0.676, "250 K": 0.777, "300 K": 0.852, "400 K": 0.949, "500 K": 1.0, "600 K": 1.04}}, "dielectric_response": {"method": "Perturbation theory in r²SCAN+rVV10 by our DFT code, on a shifted 2×2×2 mesh, with the ions' part from the harmonic modes at Γ. One soft mode can dominate that part in a cell.", "known_error": "These weren't themselves checked against measurements. In 356 oxide cells both constants were a median 2% above those of a method in VASP, whose static constant erred by about 25% against measured oxides. That one was 1.6 to 1.8 times too high for five of nine films with much La or Zr, and only 0.4 to 0.6 of the four highest measured constants, those of Nb₂O₅, SrTa₂O₆, LaLuO₃ and a bismuth borate.", "electronic_dielectric_constant": 3.52, "static_dielectric_constant": 12.0, "mean_born_charges_e": {"Al": 2.9, "Hf": 4.65, "O": -2.15}}, "run_times": ["r²SCAN+rVV10 relaxation, perturbation theory with a field and Allen–Feldman sums in our DFT code (104 atoms): 637 s on 16 vCPUs (AMD EPYC)."]}